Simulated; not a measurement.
{"formula": "HfNb2Fe", "space_group": "Cmcm", "property": "plasma frequency and Fermi velocity", "method": {"name": "r²SCAN", "program": "The DFT code and BoltzTraP2 26.3.1", "known_error": "In our tests on 28 metals, its plasma frequencies missed the measured ones by 13% in the median and were mostly too high, most of all in the magnets Fe and FeSn, at 1.7 and 2.6 times the measured."}, "notes": ["BoltzTraP2 interpolated the bands from 684 irreducible k-points. The sums over the Fermi surface are at 300 K, without spin–orbit coupling. The plasma frequency is Drude's, unscreened. All electrons are taken to have one mean free path λ, which isn't calculated. Correlations that make electrons heavier are left out.", "These are the figures of the magnetic order that is given, and can change much with that order.", "The remaining notes are on the crystal's structure and ground state.", "r²SCAN puts the magnetic metals Cr, Fe and Co too low in energy beside many of their compounds, so one that has been made can seem unstable, most of all where that element is among its competing phases.", "r²SCAN can give a metal moments that are too large, or that the real one lacks, and can choose the wrong order."], "caution": "The crystal's structure or ground state is in some doubt; see the notes after the results.", "structure": {"cell": {"a": 3.116, "b": 10.126, "c": 8.792}, "sites": [["Hf", "4c", 0, 0.0827, 0.25], ["Nb", "8f", 0, 0.3666, 0.0497], ["Fe", "4c", 0, 0.7936, 0.25]], "relaxed_in": "r²SCAN", "starting_structure": "a calculated one from the Alexandria database"}, "values": {"plasma_frequency_eV": 3.52, "rms_fermi_velocity_1e5_m_per_s": 3.0, "resistivity_times_mean_free_path_1e-16_ohm_m2": 13.1, "lowest_plasma_frequency_eV": 2.75, "highest_plasma_frequency_eV": 4.68, "resistivity_times_mean_free_path_along_best_axis_1e-16_ohm_m2": 7.72, "resistivity_times_mean_free_path_along_worst_axis_1e-16_ohm_m2": 20.8, "spin_polarisation_of_current_percent": 10}, "ground_state": {"method": "r²SCAN", "program": "dft", "energy_above_hull_meV_per_atom": 149, "magnetic_order": "ferromagnetic", "kind_of_order_is_decided_in_this_method": false}, "notes_on_the_results": {"notes": ["The plasma frequency is 4.68 eV along a, 2.77 along b and 2.75 along c, with a root mean square of 3.52.", "The resistivity times λ is 7.72 × 10⁻¹⁶ Ω m² along a, 19.3 along b and 20.8 along c, with a harmonic mean of 13.1.", "The mean plasma frequency is 2.61 eV for the majority spin and 2.36 eV for the minority spin, which add in squares. In these sums the two spins have 0.53 and 0.38 states per eV and atom, with root-mean-square velocities of 2.92 and 3.10 × 10⁵ m/s. With one relaxation time, the current's spin polarisation is 10%, in favour of the majority spin.", "The remaining notes are on the crystal's structure and ground state.", "The magnetic order is undecided, since the lowest states are too close to rank with confidence."]}, "run_times": {"this_property": ["r²SCAN single point with band energies, 5 runs (8 atoms, 648 k-points, spin-polarised): from 20 s (bands at 114 k-points) to 55 s (bands at 320 k-points) on 16 vCPUs, summing to 2.6 min.", "BoltzTraP2, band interpolation and Boltzmann transport, 3 runs (8 atoms): from 4 s (16 bands, 114 irreducible k-points) to 8 s (17 bands, 684 irreducible k-points) on 4 vCPUs (AMD EPYC), summing to 16 s.", "Together these used 43 vCPU-minutes."]}}